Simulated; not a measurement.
{"formula": "GaN", "space_group": "P6_3mc", "property": "relaxed structure and ground state", "method": {"name": "r²SCAN+D3", "program": "dft", "in_general": "The crystal is relaxed with density functional theory in a plane-wave PAW code, using r²SCAN+D3, with spin. That is r²SCAN, a meta-GGA functional, with the D3(BJ) correction for dispersion forces. DFT starts from a learned potential's guess (PET-MAD or PET-OMat) where that lies near the starting structure, and from the starting structure too where the guess goes far. A few collinear magnetic orders are tried wherever a moment survives, and the relaxation keeps the starting symmetry unless such an order lowers it. All this is at 0 K, for perfectly ordered crystals, without zero-point energy, spin–orbit coupling or a Hubbard U. D3 adds an attraction between pairs of atoms, whose strength goes by their elements and their numbers of neighbours. It is used with Becke–Johnson damping and without its three-body term. D4 has one, but its pair terms differ too, since they depend on charges and have other fitted numbers. In the binding between layers, chains or molecules, that difference outweighed the triples in about half of 38 crystals that we compared. For some elements the pairs' strength can change abruptly with the number of neighbours, which put steps of up to 75 meV per atom in the energies of their measured crystals as we scaled the cells. Such steps turned up with Cr, Mn, Fe, Co, Ni, Ge, Mo, Tc, Ru, Pd, In, Sn, W, Re, Tl and Pb, though seldom with some of them."}, "structure": {"cell": {"a": 3.174, "c": 5.168}, "sites": [["Ga", "2b", "1/3", "2/3", 0], ["N", "2b", "1/3", "2/3", 0.3768]], "relaxed_in": "r²SCAN+D3", "starting_structure": "a calculated one from the Materials Project", "before_relaxation": {"space_group": "P6_3mc", "cell": {"a": 3.189, "c": 5.192}, "sites": [["Ga", "2b", "1/3", "2/3", 0], ["N", "2b", "1/3", "2/3", 0.3768]]}}, "values": {"volume_Å3_per_atom": 11.27, "density_g_per_cm3": 6.17, "formation_energy_eV_per_atom": -0.702, "band_gap_eV": 2.41, "least_direct_gap_eV": 2.41, "magnetic_order": "none"}, "notes_on_the_results": {"notes": ["Relaxed GaN: space group P6_3mc, 4 atoms in the primitive cell, 11.27 Å³ per atom, 6.17 g/cm³", "Neighbours: Ga has 4 N (3 at 1.94 and 1 at 1.95 Å) [GaN₄ tetrahedron]. N has 4 Ga (3 at 1.94 and 1 at 1.95 Å). The shortest Ga–Ga distance is 3.17 Å.", "Formation energy: −0.702 eV per atom, from α-Ga (space group Cmce) and N₂ molecules.", "Magnetism: no moments survive from a start with parallel spins.", "Band gap (r²SCAN+D3): 2.41 eV, direct, at Γ."]}, "run_times": {"this_calculation": ["r²SCAN+D3 single point, 2 runs (4 atoms): 4 s (1,008 k-points) and 5 s (245 k-points, spin-polarised) on 4 vCPUs (Intel Xeon).", "r²SCAN+D3 relaxation (4 atoms, 245 k-points, 5 steps): 7 s on 4 vCPUs (Intel Xeon).", "r²SCAN+D3 single point with band energies, 2 runs (4 atoms, 245 k-points): 2 s (bands at 3 k-points) and 3 s (bands at 125 k-points) on 4 vCPUs (Intel Xeon).", "s-dftd3, D3 dispersion energies at several volumes (4 atoms): 1 s on 4 vCPUs (AMD EPYC).", "Together these used 88 vCPU-seconds."]}}